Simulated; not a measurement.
{"formula": "CdZnTe2", "space_group": "I-42d", "property": "point defect", "of": {"defect": "Al on Zn's site"}, "method": {"name": "r²SCAN+rVV10 supercell at one k-point, searched from several starting structures in PBEsol, corrected for its size, and set against HSE06's band edges", "program": "VASP 6.6.1, with our DFT code for the band edges and the permittivity, and pydefect 0.10.1 for the correction", "known_error": "Twenty donors' levels were 0.15 eV from measured ones on average, but the seven deeper than 0.1 eV were 0.4 off and the worst 1.4; formation energies were 0.5 eV off for Schottky and Frenkel pairs, nearly all in halides, and a like calculation of neutral oxygen vacancies was 0.8 eV off."}, "notes": ["Charges from +1 to −1 were calculated, in a supercell of 48 atoms whose images lie 11.8 Å apart. There, at one mean-value k-point, away from Γ, VASP relaxed seven defect structures with PBEsol, and then, with r²SCAN+rVV10, the best at each charge that the defect held. A relaxation stops, often at its first step in the second functional, once it is predicted to gain under 4 meV more in the first or 8 meV in the second, and that gain is counted. One that runs out of steps may have up to 50 meV left. The size correction (after Kumagai and Oba) uses a static permittivity of 10.4 to 10.6 by axis.", "Only the nearest neighbours are listed, so longer bonds may be left out.", "The remaining notes are on the crystal's structure and ground state.", "Only estimates put some other structures of this formula higher, so one may still be lower. They rest partly on a stored DFT result in VASP's r²SCAN+rVV10, shifted by a fit to the scale of our DFT code's r²SCAN+rVV10, and partly on a structure that a learned potential relaxed, and DFT didn't.", "The gap in r²SCAN+rVV10 is typically 20 to 30% too narrow, by our tests.", "With spin–orbit coupling a gap in r²SCAN+rVV10 is usually too narrow, so it needn't be nearer the real one than the gap without."], "structure": {"cell": {"a": 6.321, "c": 12.476}, "sites": [["Cd", "4a", 0, 0, 0], ["Zn", "4b", 0, 0, 0.5], ["Te", "8d", 0.2745, 0.25, 0.125]], "relaxed_in": "r²SCAN+rVV10", "starting_structure": "a calculated one from the Materials Project"}, "values": {"host_band_gap_eV": 1.88, "stable_charges": [1, 0], "transition_levels": [{"charges": "+1/0", "above_valence_band_eV": 1.86, "below_conduction_band_eV": 0.01, "kind": "shallow donor"}], "formation_energy_with_fermi_level_at_valence_band_top_eV": {"+1": -0.94, "0": 0.93, "-1": 3.42}, "formation_energy_with_fermi_level_in_mid_gap_eV": 0.0, "growth_for_these_energies": {"favours_the_defect": "most", "chemical_potentials_from_elements_at_0_K_eV": {"Al": 0.0, "Zn": -0.12}, "in_equilibrium_with": ["elemental Al", "solid CdTe from the Materials Project", "solid CdAl₂Te₄ from the Materials Project"]}}, "ground_state": {"method": "r²SCAN+rVV10", "program": "our DFT code", "energy_above_hull_meV_per_atom": 4, "magnetic_order": "none"}, "notes_on_the_results": {"notes": ["Aligned by the mean electrostatic potential, HSE06's valence-band top lies 0.24 eV below r²SCAN+rVV10's, and its conduction-band bottom 0.20 eV above r²SCAN+rVV10's, whose gap is 1.44 eV with the supercell's settings. These values leave out spin–orbit coupling, which narrows the ground state's gap by 0.26 eV. Unless it is said below, a deep level stays put while those edges move, so its depth changes by that edge's shift.", "The level (+1/0) is shallow: no deeper state of its electron was found by a search that began in PBEsol, and a hydrogen-like model with a calculated band mass of 0.12 free-electron masses binds it by roughly 0.014 eV. No negative state was found to be stable in the gap (though the crossing (+1/−1) lies only 0.30 eV inside the conduction band).", "At a charge of +1, it has 4 Te at 2.65 Å, where Zn had 4 Te at 2.64 Å.", "At a charge of −1 it or the atoms near it can rearrange, but the best such structure that was found misses being stable by 0.61 eV where it comes nearest: it has 3 Te at 2.76 to 2.84 Å, 2 Cd at 3.02 Å and 1 Zn at 3.15 Å, where Zn had 4 Te at 2.64 Å (of which 1 Te is now 4.35 Å away), and lies 2.0 Å off the site.", "These energies put the crystal 4 meV per atom above its competing phases of other formulas, which is within the functional's error, so it is taken as level with them, which narrows the chemical potentials' range or fixes them.", "At a charge of −1 the extra electrons spread widely from each of the search's usual starting structures that settled in PBEsol, whose conduction band lies too low. So two distorted starting structures were relaxed again at a k-point where that band lies 0.45 eV higher. The lowest structure that kept those electrons localised was relaxed in r²SCAN+rVV10 at the usual k-point, and kept them there too.", "With the Fermi level less than 0.94 eV above the valence-band top its energy is below zero, so it would form until it had pushed the Fermi level back."]}, "run_times": {"this_property": ["Our DFT code, r²SCAN single point, 2 runs (8 atoms): 7 s (36 k-points) and 10 s (147 k-points) on 4 vCPUs (AMD EPYC).", "Our DFT code, r²SCAN single point with band energies, 3 runs (8 atoms): from 8 s (36 k-points, bands at 3 k-points) to 14 s (36 k-points, bands at 39 k-points) on 4 vCPUs, summing to 34 s.", "Our DFT code, HSE06 single point (8 atoms, 75 k-points): 38 s on 16 vCPUs (AMD EPYC).", "Our DFT code, r²SCAN DFPT Γ-point phonons, permittivity and Born charges with their ground state (8 atoms, 5×5×5 k-mesh, 7×7×7 k-mesh for the density and further k-points of its own for the field's response): 1.8 min on 16 vCPUs (AMD EPYC).", "pydefect, finite-size charge corrections, 7 runs: 2 s each on 4 vCPUs, summing to 14 s.", "Its runs, timed or not, include those on the perfect crystal, and any on an element, but not those behind its hull of competing phases."]}}